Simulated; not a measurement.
{"formula": "CoRhPt2", "space_group": "P4mm", "property": "Bader charges", "method": {"name": "r²SCAN, with Bader's analysis of the density", "program": "our DFT code", "known_error": "In our tests on over 100 crystals, our DFT code's and VASP's mean charges of an element differed by 0.01 e in the median, and by about 0.3 e at most, in perchlorates, where our DFT code's match a calculation with all the electrons."}, "notes": ["Sites are numbered by element in the order of the structure's list, and are given only where an element's atoms differ by 0.05 e or more.", "A Bader charge is not an oxidation state: in a salt it's usually smaller, and in an alloy it also counts how the atoms share the space.", "Our own script averages the atoms' charges, and gives any maximum of the density on a bond between two like atoms of a non-metal or metalloid to those atoms.", "Electrons between the atoms, as in an electride, count as an atom's unless the density has a maximum there.", "The values leave out spin–orbit coupling.", "The remaining notes are on the crystal's structure and ground state.", "r²SCAN puts the magnetic metals Cr, Fe and Co too low in energy beside many of their compounds, so one that has been made can seem unstable, most of all where that element is among its competing phases.", "The magnetic orders were compared without spin–orbit coupling, which is strong on Rh, and can change which is lowest.", "r²SCAN can give a metal moments that are too large, or that the real one lacks, and can choose the wrong order."], "structure": {"cell": {"a": 2.721, "c": 7.566}, "sites": [["Co", "1a", 0, 0, 0], ["Rh", "1b", 0.5, 0.5, 0.2234], ["Pt", "1a", 0, 0, 0.4881], ["Pt", "1b", 0.5, 0.5, 0.7645]], "relaxed_in": "r²SCAN", "starting_structure": "a calculated one from the Alexandria database"}, "values": {"mean_charges_e": {"Co": 0.52, "Rh": -0.07, "Pt": -0.22}, "charges_of_unlike_sites_e": {"Pt1": -0.15, "Pt2": -0.3}, "mean_basin_volumes_Å3": {"Co": 9.9, "Rh": 14.3, "Pt": 15.9}}, "ground_state": {"method": "r²SCAN", "program": "our DFT code", "energy_above_hull_meV_per_atom": 52, "magnetic_order": "ferromagnetic"}, "run_times": {"this_property": ["Our DFT code, r²SCAN single point with Bader charges (4 atoms, 3,468 k-points, spin-polarised): 2.5 min on 4 vCPUs (Intel Xeon)."]}}